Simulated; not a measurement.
{"formula": "MnVP2O7", "space_group": "C2", "property": "spontaneous polarisation and its reversal", "method": {"name": "r²SCAN+U (U = 1.7 eV on Mn and 1 eV on V), with a search for a non-polar structure from which the Berry phase could be followed, at 0 K", "program": "The DFT code, with our own scripts for that search", "known_error": "The error of these figures isn't known, since our tests against measurement counted no such run."}, "notes": ["References were sought only in the crystal's primitive cell. An antipolar order that needs a larger cell wasn't tried, and could lie far lower, even below the crystal.", "The search can miss a real ferroelectric, as in our tests it did NaNO₂, which reverses by turning its groups.", "The remaining notes are on the crystal's structure and ground state.", "In our tests on oxides, the gap in r²SCAN with a U missed measured ones by 0.5 eV on average, and was about as often too wide as too narrow.", "r²SCAN+U can choose the wrong magnetic order, or give one to a crystal that really has none."], "caution": "Some of these results are doubtful; see the notes after them.", "structure": {"cell": {"a": 6.604, "b": 8.52, "c": 4.541, "beta": 102.13}, "sites": [["Mn", "2a", 0, 0, 0], ["V", "2a", 0, 0.6241, 0], ["P", "4c", 0.2158, 0.3021, 0.4094], ["O", "2b", 0, 0.2725, 0.5], ["O", "4c", 0.1293, 0.8094, 0.2908], ["O", "4c", 0.2122, 0.4533, 0.2332], ["O", "4c", 0.2392, 0.1567, 0.2213]], "relaxed_in": "r²SCAN+U (U = 1.7 eV on Mn and 1 eV on V)", "starting_structure": "a calculated one from the Open Quantum Materials Database"}, "values": {"spontaneous_polarisation_μC_per_cm2": null, "switching_barrier_upper_bound_meV_per_atom": null, "polar_well_depth_upper_bound_meV_per_atom": null, "ideal_switching_field_upper_bound_MV_per_cm": null}, "ground_state": {"method": "r²SCAN+U", "program": "dft", "energy_above_hull_meV_per_atom": 8, "magnetic_order": "ferrimagnetic", "kind_of_order_is_decided_in_this_method": false}, "notes_on_the_results": {"notes": ["This run failed a check, so its figures are only in these notes, as calculated, and aren't given as values. The non-polar structure that was found is so distant that, without a firm path to it, it says little of the polar well.", "No polarisation or barrier is given. The reference is a non-polar structure halfway to the reversed crystal, but the moments change on the way to it. Each atom is taken straight to a nearby place of its kind in the reversed copy, so routes on which a group turns far, and most on which layers slide, aren't tried.", "Relaxed with its symmetry held, the reference has space group P-1, and came out 180 meV per atom above the crystal.", "With its own axes and origin, it has a = 4.882 Å, b = 5.165 Å, c = 6.248 Å, alpha = 106.08°, beta = 99.66° and gamma = 91.3°, with Mn at 1a (0, 0, 0), V at 1b (0, 0, 0.5), P at 2i (0.4726, 0.256, 0.777), O at 1e (0.5, 0.5, 0), O at 2i (0.2248, 0.8117, 0.2318), O at 2i (0.2994, 0.0195, 0.8102) and O at 2i (0.3105, 0.3282, 0.5785).", "The search found only far references, which take a large shear, or a shift of over 1.2 Å for some atom or 0.56 Å as a root mean square. A real crystal may well not switch by so long a route.", "Of three far references that were found, DFT was given only the nearest two.", "The remaining notes are on the crystal's structure and ground state.", "The magnetic order is undecided, since the lowest states are too close to rank with confidence.", "The gap depends on the order: in r²SCAN+U and on the same k-points, another state, with opposed spins and no net moment, has a gap that is 0.16 eV wider."]}, "run_times": {"this_property": ["The learned potential PET-OMat, screening of polarisation-switching paths (11 atoms, 3 paths): 24 s on 4 vCPUs (AMD EPYC).", "r²SCAN+U relaxation, 4 runs (11 atoms, spin-polarised): from 7 s (75 k-points, 2 steps) to 62 s (96 k-points, 19 steps) on 16 vCPUs (Intel Xeon), summing to 1.7 min.", "r²SCAN+U single point, 2 runs (11 atoms, spin-polarised): 13 s (384 k-points) and 18 s (240 k-points) on 16 vCPUs (Intel Xeon).", "r²SCAN+U single point with band energies, 2 runs (11 atoms, 240 k-points, spin-polarised): 19 s (bands at 37 k-points) and 23 s (bands at 228 k-points) on 16 vCPUs (Intel Xeon).", "r²SCAN+U single point with Berry-phase polarisation, 10 runs (11 atoms, 392 k-points, spin-polarised): 24 s to 2.1 min each on 16 vCPUs (Intel Xeon), summing to 7.8 min.", "Together these used 2.9 vCPU-hours."]}}